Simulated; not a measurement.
{"formula": "CsCdVCl6", "space_group": "C2", "property": "magnetocrystalline anisotropy and orbital moments", "method": {"name": "r²SCAN with spin–orbit coupling, in the projected form, by second variation", "program": "dft", "known_error": "Our tests hardly cover such a crystal, and so don't give its error. r²SCAN has no unique form for spins that can tilt. On 60 random magnets with small cells, in the DFT code but with older PAW data and coarser k-meshes, the spin–orbit part in its multicollinear form, which we trust less, differed from the projected form's by a median of 21%, and had the other sign for 6. In the projected form, second variation came within 10% of self-consistent runs for 56 of the 58 of those that had both."}, "notes": ["These values belong to the calculated collinear order, which may well not be the real one, and another order would have others.", "Spin–orbit coupling is added to the collinear state by second variation. In r²SCAN the spin moments within atomic spheres are V ±1.73 μB. This calculation leaves out the U, so its moments and gap differ from the ground state's. Without spin–orbit coupling, and on a rough k-mesh, the gap is about 1.0 eV.", "An element's sites are numbered as they come in the structure.", "The remaining notes are on the crystal's structure and ground state.", "The crystal's structure is within 0.1 Å of space group P312.", "In our tests on five chlorides and bromides, the gap in r²SCAN with a U was up to 1.5 eV too narrow.", "r²SCAN+U+rVV10 can choose the wrong magnetic order, or give one to a crystal that really has none.", "With a U, an order of the d orbitals can distort a crystal far more than it really does."], "caution": "Some of these results are doubtful; see the notes after them.", "structure": {"cell": {"a": 6.522, "b": 11.346, "c": 7.663, "beta": 90.17}, "sites": [["Cs", "2a", 0, 0, 0], ["Cd", "2b", 0, 0.3334, 0.5], ["V", "2b", 0, 0.6668, 0.5], ["Cl", "4c", 0.1238, 0.5121, 0.6876], ["Cl", "4c", 0.1635, 0.8075, 0.6851], ["Cl", "4c", 0.2003, 0.176, 0.682]], "relaxed_in": "r²SCAN+U+rVV10 (U = 1 eV on V)", "starting_structure": "a calculated one from the Alexandria database"}, "values": {"anisotropy_constant_MJ_per_m3": 0.0022, "anisotropy_energy_meV_per_magnetic_atom": 0.0038, "hard_axis": "[1 0 0.17]", "direction_is_clear_of_the_known_error": false, "orbital_moments_μB": {"spins along [−0.23 0 1]": {"V": -0.035}, "spins along b": {"V": -0.034}}}, "ground_state": {"method": "r²SCAN+U+rVV10", "program": "dft", "energy_above_hull_meV_per_atom": 46, "magnetic_order": "antiferromagnetic"}, "notes_on_the_results": {"notes": ["In the calculated order, spins are parallel out to 6.52 Å, and opposed in all of the V–V pairs at 6.54 Å and in all at 7.66 Å. The real crystal's pattern can be another.", "These values may be far off, even in sign, since it is an insulator whose V has 2 of one spin's d orbitals, and none of the other's, over 80% full.", "The easiest direction comes out as [−0.23 0 1]. Spins along b cost 0.0038 meV per magnetic atom more, and along [1 0 0.17], the hardest, 0.1360. The barrier between the first two is K = 0.0022 MJ/m³. K is less than semilocal functionals usually miss by in an insulator, so which direction is easier isn't settled.", "In meV per magnetic atom, the energy along b less that along [−0.23 0 1] is made of +0.0018 from spin–orbit coupling in second variation and +0.0021 from the dipolar fields between the atoms (without a sample's shape). Half the change in each element's spin–orbit energy is Cs +0.0007, Cd −0.0013, V +0.0093, Cl −0.0070. That splits what two elements cause together equally between them, and would add up to the first part if second order were exact.", "Orbital moments are means over a site's atoms, projected on orthogonalised (Löwdin) atomic orbitals, in second variation, and positive where parallel to the atom's spin.", "The elements' parts nearly cancel, so second variation may be far off a self-consistent result.", "The dipolar part is summed over the spin density of the run without spin–orbit coupling. It leaves out each atom's field on itself, taking an atom to be all the points that lie nearest to it.", "In its projected form, r²SCAN sees the spin density only along the direction that is being tested, so a tilt of the spins away from that direction has no exchange field.", "The finest k-mesh has 192 points, with a smearing of 0.05 eV. The directions are compared by their free energies at that smearing. The PAW data and the cutoff, of 429 eV, are the defaults of the DFT code.", "The anisotropy is for 0 K, and includes the dipolar energy. We haven't tested the orbital moments against measurements. The anisotropy belongs to the distorted crystal, and can be quite different in space group P312, with which the relaxation began.", "The remaining notes are on the crystal's structure and ground state.", "The crystal's relaxation began in space group P312 with 9 atoms in the primitive cell, and didn't keep that symmetry."]}, "run_times": {"this_property": ["r²SCAN single point (18 atoms, 24 k-points, spin-polarised): 20 s on 8 vCPUs (Intel Xeon).", "NumPy and SciPy, dipolar sum over the spin density: 10 s on 8 vCPUs (Intel Xeon).", "r²SCAN single point with force-theorem magnetic anisotropy, continued from the converged state, 2 runs (18 atoms, 24 k-points, spin-polarised): 54 s and 2.9 min (192-point k-mesh for the non-self-consistent bands) on 8 vCPUs (Intel Xeon).", "Together these used 35 vCPU-minutes."]}}